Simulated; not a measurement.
{"series": "Core levels after adsorption of the compounds MCl4 on α-cristobalite SiO₂(101) with 4.9 single silanols per nm²", "what_changes": "the central atom M", "about": "These values are gathered from the members' own records, and the series may have further members that aren't given here. A pair of members is compared in the methods that have both. The methods disagree on it if two put it in opposite orders, each by more than any stated margin, and it's otherwise too close to tell if one is within that margin. Signs are counted likewise. A percentage is null where the mean size is within the margin. Agreement between methods doesn't show that they're right.", "quantities": [{"quantity": "shift of the named atom's line from the free molecule's, in eV", "methods_and_checks": ["Plane-wave PAW DFT in VASP 6.6.1, as the difference of total energies with and without a core hole, corrected on a surface for the hole's periodic images. Each functional takes the same structure, which r²SCAN+rVV10 in our DFT code relaxed, mostly from a learned potential's proposal. Each element's binding energies are tied to one measured line, so the functionals' agreement on their size shows little, and it's their changes between members that test them. The runs have a frozen core, and on our test molecules r²SCAN's 2p shifts of Al, Si, P and S were on average 6 to 7% larger than all-electron PySCF's, by up to 0.6 eV, and some metals' were off by as large a share or more. A small shift whose initial- and final-state parts nearly cancel can be off by a larger one. A member with unlike atoms of an element gives the sort that its note names. Unless the quantity names an element, that atom can be of another element from one member to the next, as the one that binds comes first. Outside metals each face has its own zero, its vacuum level, so a change of binding energy between faces includes that of their potentials, and spectra wouldn't show it as it stands. Members can differ in their site and coverage, and their own records have the known errors."], "members": [{"member": "ZrCl4", "note": "3d5/2 of Zr in ZrCl4, bonded to 4 Cl, and to 2 O of the surface; counted from free ZrCl4's Zr bonded to 4 Cl; its own record has a doubt; its sort is unchecked against measurements", "r²SCAN": -1.2, "HSE06": -1.17, "PBEsol": -1.26}, {"member": "SnCl4", "note": "3d5/2 of Sn in SnCl4, bonded to 4 Cl, and to O of the surface; counted from free SnCl4's Sn bonded to 4 Cl; its sort is unchecked against measurements", "r²SCAN": -1.04, "HSE06": -1.03, "PBEsol": -1.09}, {"member": "HfCl4", "note": "4f7/2 of Hf in HfCl4, bonded to 4 Cl, and to 2 O of the surface; counted from free HfCl4's Hf bonded to 4 Cl; its sort is unchecked against measurements", "r²SCAN": -0.8, "HSE06": -0.78, "PBEsol": -0.88}], "agreement": {"margin": 0.1, "all methods": {"on_each_member's_sign": {"agree": 3, "disagree": 0}, "on_each_pair's_order": {"agree": 3, "disagree": 0}}, "HSE06 against r²SCAN": {"on_each_member's_sign": {"agree": 3, "disagree": 0}, "on_each_pair's_order": {"agree": 3, "disagree": 0}, "mean_difference": 0.02, "mean_absolute_difference_as_percent_of_the_mean_size": 2.0, "mean_absolute_difference_in_changes_between_members_as_percent_of_their_mean_size": 5.0}, "PBEsol against r²SCAN": {"on_each_member's_sign": {"agree": 3, "disagree": 0}, "on_each_pair's_order": {"agree": 3, "disagree": 0}, "mean_difference": -0.0633, "mean_absolute_difference_as_percent_of_the_mean_size": 6.3, "mean_absolute_difference_in_changes_between_members_as_percent_of_their_mean_size": 7.5}}}, {"quantity": "Cl 2p3/2 binding energy from the clean face's vacuum level, in eV", "methods_and_checks": ["Plane-wave PAW DFT in VASP 6.6.1, as the difference of total energies with and without a core hole, corrected on a surface for the hole's periodic images. Each functional takes the same structure, which r²SCAN+rVV10 in our DFT code relaxed, mostly from a learned potential's proposal. Each element's binding energies are tied to one measured line, so the functionals' agreement on their size shows little, and it's their changes between members that test them. The runs have a frozen core, and on our test molecules r²SCAN's 2p shifts of Al, Si, P and S were on average 6 to 7% larger than all-electron PySCF's, by up to 0.6 eV, and some metals' were off by as large a share or more. A small shift whose initial- and final-state parts nearly cancel can be off by a larger one. A member with unlike atoms of an element gives the sort that its note names. Unless the quantity names an element, that atom can be of another element from one member to the next, as the one that binds comes first. Outside metals each face has its own zero, its vacuum level, so a change of binding energy between faces includes that of their potentials, and spectra wouldn't show it as it stands. Members can differ in their site and coverage, and their own records have the known errors."], "members": [{"member": "ZrCl4", "note": "2p3/2 of Cl in ZrCl4, bonded to Zr; its own record has a doubt; its sort is unchecked against measurements", "r²SCAN": 204.05, "HSE06": 204.06, "PBEsol": 204.07}, {"member": "SnCl4", "note": "2p3/2 of Cl in SnCl4, bonded to Sn; the mean of 1 at 204.71 and 3 at 205.22 in r²SCAN; its sort is unchecked against measurements", "r²SCAN": 205.09, "HSE06": 205.1, "PBEsol": 205.06}, {"member": "HfCl4", "note": "2p3/2 of Cl in HfCl4, bonded to Hf; the mean of 2 at 204.42 and 2 at 204.84 in r²SCAN; its sort is unchecked against measurements", "r²SCAN": 204.63, "HSE06": 204.63, "PBEsol": 204.63}], "agreement": {"margin": 0.1, "all methods": {"on_each_member's_sign": {"agree": 3, "disagree": 0}, "on_each_pair's_order": {"agree": 3, "disagree": 0}}, "HSE06 against r²SCAN": {"on_each_member's_sign": {"agree": 3, "disagree": 0}, "on_each_pair's_order": {"agree": 3, "disagree": 0}, "mean_difference": 0.00667, "mean_absolute_difference_as_percent_of_the_mean_size": 0.0, "mean_absolute_difference_in_changes_between_members_as_percent_of_their_mean_size": 1.0}, "PBEsol against r²SCAN": {"on_each_member's_sign": {"agree": 3, "disagree": 0}, "on_each_pair's_order": {"agree": 3, "disagree": 0}, "mean_difference": -0.00333, "mean_absolute_difference_as_percent_of_the_mean_size": 0.0, "mean_absolute_difference_in_changes_between_members_as_percent_of_their_mean_size": 4.8}}}, {"quantity": "shift from the substrate's own line, of a surface atom that the species has changed, in eV", "methods_and_checks": ["Plane-wave PAW DFT in VASP 6.6.1, as the difference of total energies with and without a core hole, corrected on a surface for the hole's periodic images. Each functional takes the same structure, which r²SCAN+rVV10 in our DFT code relaxed, mostly from a learned potential's proposal. Each element's binding energies are tied to one measured line, so the functionals' agreement on their size shows little, and it's their changes between members that test them. The runs have a frozen core, and on our test molecules r²SCAN's 2p shifts of Al, Si, P and S were on average 6 to 7% larger than all-electron PySCF's, by up to 0.6 eV, and some metals' were off by as large a share or more. A small shift whose initial- and final-state parts nearly cancel can be off by a larger one. A member with unlike atoms of an element gives the sort that its note names. Unless the quantity names an element, that atom can be of another element from one member to the next, as the one that binds comes first. Outside metals each face has its own zero, its vacuum level, so a change of binding energy between faces includes that of their potentials, and spectra wouldn't show it as it stands. Members can differ in their site and coverage, and their own records have the known errors."], "members": [{"member": "ZrCl4", "note": "1s of surface O bonded to H and Si, and to Zr of the species; the mean of 1 at 0.94 and 1 at 1.23 in r²SCAN; its own record has a doubt; its sort is unchecked against measurements", "r²SCAN": 1.08, "HSE06": 1.11, "PBEsol": 0.98}, {"member": "SnCl4", "note": "1s of surface O bonded to H and Si, and to Sn of the species; its sort is unchecked against measurements", "r²SCAN": 1.02, "HSE06": 1.03, "PBEsol": 0.94}, {"member": "HfCl4", "note": "1s of surface O bonded to H and Si, and to Hf of the species; its sort is unchecked against measurements", "r²SCAN": 2.0, "HSE06": 2.02, "PBEsol": 1.91}], "agreement": {"margin": 0.1, "all methods": {"on_each_member's_sign": {"agree": 3, "disagree": 0}, "on_each_pair's_order": {"agree": 2, "disagree": 0, "too_close_to_tell": 1}}, "HSE06 against r²SCAN": {"on_each_member's_sign": {"agree": 3, "disagree": 0}, "on_each_pair's_order": {"agree": 2, "disagree": 0, "too_close_to_tell": 1}, "mean_difference": 0.02, "mean_absolute_difference_as_percent_of_the_mean_size": 1.5, "mean_absolute_difference_in_changes_between_members_as_percent_of_their_mean_size": 2.0}, "PBEsol against r²SCAN": {"on_each_member's_sign": {"agree": 3, "disagree": 0}, "on_each_pair's_order": {"agree": 2, "disagree": 0, "too_close_to_tell": 1}, "mean_difference": -0.09, "mean_absolute_difference_as_percent_of_the_mean_size": 6.6, "mean_absolute_difference_in_changes_between_members_as_percent_of_their_mean_size": 2.0}}}]}